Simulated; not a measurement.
{"formula": "Cu2AlBSe4", "space_group": "I-4", "property": "point defect", "of": {"defect": "Eu on Cu's site", "site": ["Cu", "2c", 0, 0.5, 0.25]}, "method": {"name": "r²SCAN supercell at one k-point, searched from several starting structures in PBEsol, corrected for its size, and set against HSE06's band edges", "program": "VASP 6.6.1, with our DFT code for the band edges and the permittivity, and pydefect 0.10.1 for the correction", "known_error": "Levels of a 4f shell weren't checked against measurement, but in r²SCAN Eu's lay 1.1 and 2.9 eV nearer the valence band, in two crystals, than an empirical model of spectra puts them; formation energies were 0.5 eV off for Schottky and Frenkel pairs, nearly all in halides, and a like calculation of neutral oxygen vacancies was 0.8 eV off."}, "notes": ["Where Eu has a partly filled d or f shell, its levels are less sure, since r²SCAN misplaces such a shell. Spin–orbit coupling is left out, though it is strong in the f shell of Eu. No run was made at a negative charge, since the search stops where PBEsol shows no level of the defect's own for more electrons, so such a state isn't ruled out.", "Each charge's spin was set by Hund's rule. Only the nearest neighbours are listed, so longer bonds may be left out. HSE06 often makes so wide a gap too narrow, by a few tenths of an eV or, in the widest, by over 2 eV, so levels may lie further from one edge or both than is given, and one just inside the true gap may be missed. The edges' error also passes into the formation energies of charged states, and of those with a shallow or localised carrier.", "The remaining notes are on the crystal's structure and ground state.", "r²SCAN puts Cu's and Ag's filled d levels too high, so such a compound's gap is typically 0.6 to 1.1 eV too narrow, and can close."], "caution": "Some of these results are doubtful; see the notes after them.", "structure": {"cell": {"a": 5.424, "c": 10.442}, "sites": [["Cu", "2a", 0, 0, 0], ["Cu", "2c", 0, 0.5, 0.25], ["Al", "2b", 0, 0, 0.5], ["B", "2d", 0, 0.5, 0.75], ["Se", "8g", 0.222, 0.2754, 0.8645]], "relaxed_in": "r²SCAN", "starting_structure": "a calculated one from the Open Quantum Materials Database"}, "values": {"host_band_gap_eV": 2.64, "stable_charges": [1, 0], "further_charges_may_be_stable": true, "transition_levels": [{"charges": "+1/0", "above_valence_band_eV": 2.26, "below_conduction_band_eV": 0.38}], "formation_energy_with_fermi_level_at_valence_band_top_eV": {"+1": 1.8, "0": 4.05}, "formation_energy_with_fermi_level_in_mid_gap_eV": 3.12, "growth_for_these_energies": {"favours_the_defect": "most", "chemical_potentials_from_elements_at_0_K_eV": {"Eu": -4.5, "Cu": -0.13}, "in_equilibrium_with": ["the phases into which the crystal would decompose, in its place", "solid BSe from our own calculations", "solid Cu₃BSe₄ from Alexandria", "solid Eu₂CuSe₃ (structure by analogy)"]}, "unpaired_electrons": {"+1": 7, "0": 8}, "capture_of_a_carrier": {"charge_before": 0, "captures": "hole", "zero_phonon_line_eV": 2.26, "relaxation_energy_eV": 0.62, "mean_phonon_energy_meV": 23, "huang_rhys_factor": 27.1, "classical_barrier_to_nonradiative_capture_eV": 1.08, "emission_peak_if_radiative_eV": 1.64, "emission_width_at_300_K_eV": 0.44}}, "ground_state": {"method": "r²SCAN", "program": "our DFT code", "energy_above_hull_meV_per_atom": 35, "magnetic_order": "none"}, "notes_on_the_results": {"notes": ["Charges from +2 to 0 were calculated, in a supercell of 48 atoms whose images lie 10.0 Å apart. There, at one mean-value k-point, away from Γ, VASP relaxed nine defect structures with PBEsol, and then, with r²SCAN, the best at each charge that the defect held. A relaxation stops, often at its first step in the second functional, once it is predicted to gain under 4 meV more in the first or 8 meV in the second, and that gain is counted. One that runs out of steps may have up to 50 meV left. The size correction (after Kumagai and Oba) uses a static permittivity of 9.5. Of two sites it is on the one that is lowest at a charge of +2, by 0.75 eV in PBEsol. Its other charges were started only there, and on another site its levels may differ.", "Aligned by the mean electrostatic potential, HSE06's valence-band top lies 0.63 eV below r²SCAN's, and its conduction-band bottom 0.16 eV above r²SCAN's, whose gap is 1.84 eV with the supercell's settings. Unless it is said below, a deep level stays put while those edges move, so its depth changes by that edge's shift.", "At a charge of +1, with seven unpaired electrons and 98% of the atoms' spin on one Eu, it has 4 Se at 2.80 to 2.84 Å, where Cu had 4 Se at 2.44 Å. At a charge of 0, with eight unpaired electrons and 95% of the atoms' spin on one Eu, it has 4 Se at 2.81 to 2.86 Å and 1 Al at 3.35 Å, where Cu had 4 Se at 2.44 Å.", "These energies put the crystal 35 meV per atom above its competing phases of other formulas, so it is taken as level with them, which narrows the chemical potentials' range or fixes them.", "At a charge of 0 the defect can capture a hole from the valence-band top, which frees 2.26 eV. The atoms then move, by 6.8 amu^½ Å in mass-weighted distance, and give 0.62 eV to phonons, so the emission peaks at 1.64 eV. Of that relaxation, 0.06 eV is the correction for the cell's size, mostly for the ions' polarisation beyond it. The motion and its forces are only those within the cell. By the forces that set off that motion, the phonons' mean energy is 23 meV, and so the Huang–Rhys factor is 27. That makes the band 0.28 eV wide at half its height in the cold, and 0.44 eV at 300 K. The two states' parabolas cross 1.1 eV up, which is the classical barrier to capture without light. Any error in HSE06's gap passes into these energies. Stiff modes rule the phonons' mean energy, so the Huang–Rhys factor is a lower bound. This isn't the light of a transition within Eu's own d or f shells, which wasn't calculated. In our tests in GaN, this method's emission peaks were 0.15 to 0.9 eV too low."]}, "run_times": {"this_property": ["Our DFT code, r²SCAN single point (8 atoms, 75 k-points): 7 s on 4 vCPUs (AMD EPYC).", "Our DFT code, HSE06 single point with band energies (8 atoms, 75 k-points, bands at 3 k-points): 53 s on 16 vCPUs (AMD EPYC).", "Our DFT code, r²SCAN single point with band energies (8 atoms, 128 k-points, bands at 4 k-points): 8 s on 4 vCPUs (AMD EPYC).", "Our DFT code, r²SCAN DFPT Γ-point phonons, permittivity and Born charges with their ground state (8 atoms, 5×5×5 k-mesh, further k-points of its own for the field's response): 35 s on 16 vCPUs (AMD EPYC).", "pydefect, finite-size charge corrections, 8 runs: 2 to 3 s each on 4 vCPUs (AMD EPYC), summing to 18 s.", "Its runs, timed or not, include those on the perfect crystal, and any on an element, but not those behind its hull of competing phases."]}}